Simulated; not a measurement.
{"formula": "La6Ga11NbO28", "space_group": "C2", "property": "band gap", "method": {"name": "HSE06, without phonons or spin–orbit coupling, but for the values that name the coupling", "program": "dft"}, "notes": ["Whether the gap is direct is left open, since the calculated cell is nearly 2 copies of a smaller one, whose bands it folds together."], "caution": "The crystal's structure or ground state is in some doubt; see the notes after the results.", "structure": {"cell": {"a": 17.583, "b": 8.239, "c": 10.249, "beta": 125.61}, "sites": [["La", "2a", 0, 0, 0], ["La", "2b", 0, 0.9855, 0.5], ["La", "4c", 0.21, 0.6293, 0.2093], ["La", "4c", 0.2141, 0.6296, 0.7145], ["Ga", "2a", 0, 0.4182, 0], ["Ga", "4c", 0.0039, 0.6563, 0.2448], ["Ga", "4c", 0.1187, 0.2954, 0.363], ["Ga", "4c", 0.1218, 0.3008, 0.8783], ["Ga", "4c", 0.1642, 0.9199, 0.8986], ["Ga", "4c", 0.1688, 0.9156, 0.4028], ["Nb", "2b", 0, 0.4164, 0.5], ["O", "4c", 0.0364, 0.2376, 0.9149], ["O", "4c", 0.0414, 0.2368, 0.4256], ["O", "4c", 0.0687, 0.57, 0.453], ["O", "4c", 0.0695, 0.8009, 0.7272], ["O", "4c", 0.073, 0.5612, 0.9512], ["O", "4c", 0.0771, 0.8004, 0.2244], ["O", "4c", 0.1073, 0.4557, 0.2303], ["O", "4c", 0.1103, 0.445, 0.7265], ["O", "4c", 0.1541, 0.1193, 0.8079], ["O", "4c", 0.1553, 0.1136, 0.3063], ["O", "4c", 0.1655, 0.9141, 0.5755], ["O", "4c", 0.1683, 0.9206, 0.0785], ["O", "4c", 0.2254, 0.3363, 0.5719], ["O", "4c", 0.2311, 0.3375, 0.0806]], "relaxed_in": "r²SCAN", "starting_structure": "a calculated one from the Materials Project"}, "values": {"band_gap_eV": 5.03, "gap_type": null, "least_direct_gap_eV": null, "band_gap_with_spin_orbit_eV": 5.01}, "measured": ["Measured on La3Ga5.5Nb0.5O14 (Ca3Ga2Ge4O14 type, trigonal (also called orthorhombic in the paper), P321): band gap 3.95 eV (powder, 300 K, UV-vis absorption)."], "ground_state": {"method": "r²SCAN", "program": "dft", "energy_above_hull_meV_per_atom": 6, "band_gap_eV": 3.93, "magnetic_order": "none"}, "notes_on_the_results": {"notes": ["The gap with spin–orbit coupling is HSE06's, less the 0.02 eV that the coupling takes from the gap in r²SCAN on this structure.", "The remaining notes are on the crystal's structure and ground state.", "The crystal's relaxation began in space group P1 with 46 atoms in the primitive cell, and ended within 0.03 Å of the higher symmetry of space group C2.", "Learned potentials relaxed some other structures of this formula and put them higher, and DFT didn't calculate them, so one may still be lower."], "on_the_method": {"known_error": "In our tests on 35 oxides of early transition metals to which it gave over 4 eV, HSE06's gap was always wider than the measured one, mostly an edge of absorption, by 1.0 eV on average."}}, "run_times": {"this_property": ["HSE06 single point with band energies (46 atoms, 12 k-points, bands at 7 k-points): 69 s on 32 vCPUs (AMD EPYC).", "r²SCAN+SOC single point with band energies (46 atoms, 3×3×3 k-mesh, with a search for the band edges over many further k-points): 6.6 min on 16 vCPUs (AMD EPYC).", "Together these used 2.4 vCPU-hours.", "Of these, the runs added for a study of the band edges with spin–orbit coupling (methods run: r²SCAN+SOC) used 1.8 vCPU-hours.", "A calculation may also rest on runs that weren't added for it."]}}